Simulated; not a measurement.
{"formula": "Cu2HgSnTeS3", "space_group": "Cm", "property": "surface energy and work function", "of": {"face": "(2 0 -1)", "terminations": ["Cu2TeS, with HgS2 at 2.02 Å beneath it as cut", "Sn, with HgS2 at 0.14 Å beneath it as cut"]}, "method": {"name": "r²SCAN on a slab", "program": "dft", "known_error": "In our r²SCAN tests, work functions were 0.2 eV too low on average and up to 0.7 (37 faces of 16 crystals), and five elements' mean surface energies within 21% of measurement; compounds' are untested."}, "notes": ["The surface stress is rough: in our test on one face of a metal, it went from 0.8 to 1.9 N/m with the mesh and the thickness.", "The cut breaks 4.3 Cu–S (2.33 Å), 2.2 Hg–Te (2.76 Å) and 2.2 Sn–S (2.46 Å) bonds per nm², for the two new faces together.", "The slab's two sides differ, so its energy and stress are their means, and any pair of numbers is in the order of the terminations.", "The slab is bare and stoichiometric. A learned potential (PET-OMat) chose its cut and starting positions, from which r²SCAN relaxed it, with its middle held. A reconstruction may have been missed, and no other thickness was tried.", "The values leave out spin–orbit coupling.", "The remaining notes are on the crystal's structure and ground state.", "r²SCAN puts Cu's and Ag's filled d levels too high, so such a compound's gap is typically 0.6 to 1.1 eV too narrow, and can close."], "caution": "Some of these results are doubtful; see the notes after them.", "values": {"mean_surface_energy_J_per_m2": 0.38, "work_function_eV": [5.52, 4.99], "mean_tensile_surface_stress_averaged_over_directions_N_per_m": 1.0, "outer_atoms_move_out_from_slab_middle_A": [{"S": 0.33, "Cu": -0.61, "Te": 0.17}, {"Sn": 0.41}]}, "structure": {"cell": {"a": 8.133, "b": 8.127, "c": 6.918, "beta": 125.11}, "sites": [["Cu", "4b", 0, 0.2234, 0], ["Hg", "2a", 0.4889, 0, 0.4655], ["Sn", "2a", 0.9668, 0, 0.4674], ["Te", "2a", 0.3774, 0, 0.7744], ["S", "2a", 0.8794, 0, 0.7538], ["S", "4b", 0.3453, 0.2612, 0.1969]], "relaxed_in": "r²SCAN", "starting_structure": "a calculated one from the Open Quantum Materials Database", "slab": {"atoms": 24, "thickness_A": 12.2, "surface_cell": {"a": 6.97, "b": 6.97, "gamma": 108.7}}}, "ground_state": {"method": "r²SCAN", "program": "dft", "energy_above_hull_meV_per_atom": 70, "magnetic_order": "none"}, "notes_on_the_results": {"notes": ["The atoms of so soft a crystal can stay where the learned potential left them, with forces under the limit, so the outer atoms' moves are unsure.", "Another cut of this face gives 0.36 J/m², as the mean of its two sides."]}, "run_times": {"this_property": ["The learned potential PET-OMat, first guess at the structure, which DFT may not use (8 atoms): 8 s on 4 vCPUs (Intel Xeon).", "The learned potential PET-OMat, screening and relaxations of candidate slabs, 3 runs (at most 112 atoms): from 62 s (1 face) to 2.8 min (13 faces) on 16 vCPUs, summing to 4.9 min.", "r²SCAN relaxation in a fixed cell (24 atoms, 49 k-points, cell with vacuum, 6 steps): 7 s on one H100 GPU.", "r²SCAN relaxation in a fixed cell, 5 runs (cell with vacuum): from 47 s (24 atoms, 36 k-points, 6 steps) to 3.9 min (48 atoms, 21 k-points, 9 steps) on 16 vCPUs (AMD EPYC), summing to 9.9 min.", "r²SCAN single point, 10 runs: from 29 s (8 atoms, 1,200 k-points) to 2.9 min (48 atoms, 48 k-points, cell with vacuum) on 16 vCPUs (AMD EPYC), summing to 14 min.", "r²SCAN single point (8 atoms, 1,024 k-points): 4 s on one H100 GPU.", "r²SCAN single point with band energies, 2 runs (cell with vacuum): 87 s (24 atoms, 100 k-points, bands at 38 k-points) and 3.4 min (48 atoms, 48 k-points, bands at 17 k-points) on 16 vCPUs (AMD EPYC).", "Together these used 9.1 vCPU-hours and 10 s of an H100.", "These runs were for 6 cuts of its faces together."]}}